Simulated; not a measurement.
{"formula": "PdGeSeS2", "space_group": "C2/m", "property": "point defect", "of": {"defect": "S vacancy", "site": ["S", "4i", 0.1294, 0, 0.9646]}, "method": {"name": "DD-RSH-CAM supercell at one k-point, with the atoms held where r²SCAN+rVV10 left them after a search in PBEsol, and corrected for its size", "program": "VASP 6.6.1, with our DFT code for the band gap and the permittivities, and pydefect 0.10.1 for the correction", "known_error": "Seven anion vacancies' levels were 0.2 eV from measured ones on average."}, "notes": ["Charges from +2 to −2 were calculated, in a supercell of 50 atoms whose images lie 10.1 Å apart. There, at one mean-value k-point, away from Γ, VASP relaxed 15 defect structures with PBEsol, and then, with r²SCAN+rVV10, the best at each charge that the defect held. A relaxation stops, often at its first step in the second functional, once it is predicted to gain under 4 meV more in the first or 8 meV in the second, and that gain is counted. One that runs out of steps may have up to 50 meV left. The size correction (after Kumagai and Oba) uses a static permittivity of 6.4 to 11.7 by axis. Of two sites it is on the one that is lowest at a charge of +2, by 0.61 eV in PBEsol. Its other charges were started only there, and on another site its levels may differ.", "Only the nearest neighbours are listed, so longer bonds may be left out.", "The remaining notes are on the crystal's structure and ground state.", "The gap in r²SCAN+rVV10 is typically 20 to 30% too narrow, by our tests."], "structure": {"cell": {"a": 14.324, "b": 3.502, "c": 9.364, "beta": 107.33}, "sites": [["Pd", "4i", 0.1174, 0, 0.4823], ["Ge", "4i", 0.4152, 0, 0.1904], ["Se", "4i", 0.4118, 0, 0.7071], ["S", "4i", 0.1294, 0, 0.9646], ["S", "4i", 0.3251, 0, 0.3476]], "relaxed_in": "r²SCAN+rVV10", "starting_structure": "a calculated one from the Open Quantum Materials Database"}, "values": {"host_band_gap_eV": 2.48, "stable_charges": [2, 0, -1, -2], "transition_levels": [{"charges": "+2/0", "above_valence_band_eV": 0.65, "below_conduction_band_eV": 1.83}, {"charges": "0/-1", "above_valence_band_eV": 1.6, "below_conduction_band_eV": 0.88}, {"charges": "-1/-2", "above_valence_band_eV": 2.03, "below_conduction_band_eV": 0.44}]}, "ground_state": {"method": "r²SCAN+rVV10", "program": "our DFT code", "energy_above_hull_meV_per_atom": 2, "magnetic_order": "none"}, "notes_on_the_results": {"notes": ["VASP then ran DD-RSH-CAM on five of the defect's structures and on the perfect cell, with the atoms held. Those are the states that were stable in r²SCAN or might become so, and the hybrid hasn't tested any other charge. The valence-band top is the perfect cell's highest level, moved by r²SCAN's step from its k-point to the true top, and the gap of 2.5 eV is DD-RSH-CAM's by our DFT code. DD-RSH-CAM's share of exact exchange falls from 100% at short range to 13% at long range, which is the inverse of the crystal's electronic permittivity, and is half way between at 0.4 Å. Where a band edge is made of d levels whose shell isn't full, DD-RSH-CAM's gap can be far too wide: by 1 to 3 eV in the monoxides from MnO to NiO (Liu et al., 2020, J. Phys.: Condens. Matter 32, 015502). In our tests it is 0.7 eV too wide in TiO₂, whose shell is empty, and in LiCoO₂, whose cobalt has no moment, it is 6.5 eV where HSE06 gives 4.2.", "As the Fermi level rises through the gap, the defect's charge goes from +2 to 0, then −1, then −2. (+2/0) lies 0.65 eV above the valence-band top and 1.83 eV below the conduction-band bottom. It takes more than one electron at once (negative U), and there the charge +1 lies 0.74 eV higher. (0/−1) lies 1.60 eV above the valence-band top and 0.88 eV below the conduction-band bottom. (−1/−2) lies 2.03 eV above the valence-band top and 0.44 eV below the conduction-band bottom.", "Counting from the valence-band top, the study from r²SCAN+rVV10's energies, in HSE06's gap of 2.0 eV, has (+2/0) at 0.42 eV; (0/−1) at 1.29 eV; (−1/−2) at 1.75 eV. That puts (+2/0) 1.62 eV, (0/−1) 0.75 eV and (−1/−2) 0.30 eV below HSE06's conduction-band bottom.", "At a charge of +2, one Ge atom nearby moves 1.0 Å away from the site, and then has 2 S at 2.18 to 2.21 Å, 1 Se at 2.31 Å and 1 Pd at 2.64 Å, while one other Ge atom moves 1.0 Å away from the site. At a charge of 0, its 2 nearest Ge (at first 2.24 Å away) move about 0.2 Å inwards. At a charge of −1, with one unpaired electron and 45% of the atoms' spin on two Ge, its 2 nearest Ge (at first 2.24 Å away) move about 0.3 Å inwards. At a charge of −2, its 2 nearest Ge (at first 2.24 Å away) move about 0.35 Å inwards."]}, "run_times": {"this_property": ["Our DFT code, r²SCAN DFPT permittivity and Born charges with their ground state (10 atoms, 60 k-points, further k-points of its own for the field's response): 25 s on 16 vCPUs (AMD EPYC).", "Our DFT code, RPA@r²SCAN dielectric matrix at one q-point with its ground state (10 atoms, 3 k-points, 935 empty bands, 150 eV screening cutoff): 9 s on 16 vCPUs (AMD EPYC).", "Our DFT code, DD-RSH-CAM single point (10 atoms, 60 k-points): 55 s on 16 vCPUs (AMD EPYC).", "Our DFT code, DD-RSH-CAM's screened stand-in single point with band energies (10 atoms, 60 k-points, bands at 5 k-points): 2.1 min on 16 vCPUs (AMD EPYC).", "Our DFT code, r²SCAN single point, 2 runs (10 atoms): 11 s (60 k-points) and 23 s (225 k-points) on 4 vCPUs (AMD EPYC).", "Our DFT code, r²SCAN single point with band energies (10 atoms, 60 k-points, bands at 104 k-points): 9 s on 16 vCPUs (AMD EPYC).", "Our DFT code, r²SCAN single point with band energies, 2 runs (10 atoms, 60 k-points): 13 s (bands at 26 k-points) and 16 s (bands at 32 k-points) on 4 vCPUs (AMD EPYC).", "Our DFT code, HSE06 single point with band energies (10 atoms, 60 k-points, bands at 5 k-points): 2.2 min on 16 vCPUs (Intel Xeon).", "Our DFT code, r²SCAN single point with band energies (10 atoms, 96 k-points, bands at 4 k-points): 10 s on 4 vCPUs (Intel Xeon).", "Our DFT code, r²SCAN DFPT Γ-point phonons, permittivity and Born charges with their ground state (10 atoms, 60 k-points, further k-points of its own for the field's response): 56 s on 16 vCPUs (Intel Xeon).", "pydefect, finite-size charge corrections, 19 runs: 2 to 3 s each on 4 vCPUs, summing to 44 s.", "Its runs, timed or not, include those on the perfect crystal, and the semilocal search for the defect's structures."]}}